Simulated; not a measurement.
{"formula": "HgSbP", "space_group": "P3m1", "property": "lattice thermal conductivity", "of": {"temperature_K": 300}, "method": {"name": "the phonons' Boltzmann equation with three-phonon, four-phonon and isotope scattering but none by electrons, and wave-like tunnelling between branches, on forces from r²SCAN+rVV10", "program": "The DFT code, phono3py 4.13 and FourPhonon 1.3, with our own scripts for the force constants", "known_error": "In our test on six metals, against the lattice's part in published calculations that have the electrons' scattering, three came within 15% and three were about 2 to 4 times too high, and four carbides and nitrides that we checked for their high values were 4 to 9 times too high."}, "notes": ["Sb and P are ordered here on sites with like surroundings, over which a real sample may mix them at random. The conductivity is the ordered model's. Scattering by disorder is left out, so the disordered alloy's may be several times lower, above all where it mixes unlike masses.", "The conductivity is a mean over directions, for the perfect lattice as it is at 0 K, whether or not that survives to this temperature.", "The force constants were fitted to the forces in 128 randomly displaced supercells, without the long-range forces of Born charges, which need a gap.", "The strongest bonds set the cubic forces' share, which says little of a loosely held atom.", "The carriers' medians are weighted by the heat that each mode carries, and that of the free path needn't be the product of the other two. These medians follow whichever modes still carry the heat, so more scattering can raise them.", "Branches are counted from the lowest at each wavevector.", "The phonons' mesh has 6,615 wavevectors, and a listed mode's share of the heat is that of all its equivalent wavevectors together. The modes nearest Γ also stand for the longer waves that the mesh misses, so their shares, and those of the lowest frequencies, depend on the mesh. The four-phonon rates are sampled at random, so the lifetime and share of a mode that is scattered mostly that way can be far off.", "Tunnelling between branches is in the conductivity, and is left out of the shares of the heat and of the medians.", "The heat capacity and the diffusivity too are the vibrations' alone.", "The supercells' electrons are smeared by 0.2 eV, which weakens any anomaly that comes from the Fermi surface.", "Wavevectors q are in the reciprocal axes of the conventional cell.", "The values leave out spin–orbit coupling."], "caution": "Some of these results are doubtful; see the notes after them.", "values": {"conductivity_W_per_m_K": 1.4, "conductivity_by_axis_W_per_m_K": {"a": 1.6, "b": 1.6, "c": 1.0}, "isotopically_pure_conductivity_W_per_m_K": 1.4, "conductivity_in_100_nm_grains_W_per_m_K": 1.3, "conductivity_by_axis_within_one_100_nm_grain_W_per_m_K": {"a": 1.4, "b": 1.4, "c": 0.93}, "frequency_below_which_heat_is_carried_in_100_nm_grains_cm-1": {"50%": 51, "90%": 218}, "percent_of_heat_by_the_lowest_three_branches_in_100_nm_grains": 53, "lattice_thermal_diffusivity_mm2_per_s": 0.86, "isochoric_heat_capacity_MJ_per_m3_K": 1.67, "heat_carriers": {"median_free_path_nm": 3.7, "median_speed_km_per_s": 1.4, "median_lifetime_ps": 3.7, "percent_of_heat_capacity_that_carries_half_the_heat": 9.4}, "frequency_below_which_heat_is_carried_cm-1": {"50%": 41, "90%": 216}, "percent_of_heat_by_frequency_cm-1": {"0 to 25": 26, "25 to 50": 30, "50 to 75": 7, "75 to 100": 11, "100 to 125": 3, "125 to 150": 0, "150 to 175": 0, "175 to 200": 3, "200 to 225": 13, "225 to 250": 4, "over 250": 3}, "percent_of_heat_by_branch": {"1": 20, "2": 24, "3": 15, "4": 6, "5": 9, "6": 4, "7 to 9": 23}, "modes_that_carry_the_most_heat": [{"branch": 2, "at": "q = (1/21, 0, 0)", "equivalent_wavevectors": 6, "frequency_cm-1": 9, "speed_km_per_s": 2.0, "lifetime_ps": 82, "percent_of_heat": 2.5}, {"branch": 2, "at": "q = (0, 1/21, 1/15)", "equivalent_wavevectors": 6, "frequency_cm-1": 7, "speed_km_per_s": 1.6, "lifetime_ps": 140, "percent_of_heat": 2.2}, {"branch": 3, "at": "q = (1/21, 0, 0)", "equivalent_wavevectors": 6, "frequency_cm-1": 15, "speed_km_per_s": 3.2, "lifetime_ps": 24, "percent_of_heat": 1.8}, {"branch": 3, "at": "q = (1/21, 0, 1/15)", "equivalent_wavevectors": 6, "frequency_cm-1": 15, "speed_km_per_s": 2.5, "lifetime_ps": 24, "percent_of_heat": 0.9}, {"branch": 3, "at": "q = (0, 0, 1/15)", "equivalent_wavevectors": 2, "frequency_cm-1": 9, "speed_km_per_s": 2.3, "lifetime_ps": 66, "percent_of_heat": 0.8}, {"branch": 2, "at": "q = (1/21, 1/21, 1/15)", "equivalent_wavevectors": 12, "frequency_cm-1": 16, "speed_km_per_s": 2.3, "lifetime_ps": 15, "percent_of_heat": 0.8}, {"branch": 3, "at": "q = (1/21, 1/21, 1/15)", "equivalent_wavevectors": 12, "frequency_cm-1": 27, "speed_km_per_s": 2.9, "lifetime_ps": 8.5, "percent_of_heat": 0.7}, {"branch": 1, "at": "q = (1/21, 0, 1/15)", "equivalent_wavevectors": 6, "frequency_cm-1": 9, "speed_km_per_s": 1.7, "lifetime_ps": 42, "percent_of_heat": 0.7}], "heat_capacity_weighted_anharmonic_linewidth_percent_of_frequency": 3.2, "cubic_forces_at_classical_thermal_displacements_percent_of_harmonic": 25, "four_phonon_percent_of_heat_carrying_phonons_scattering": 19, "tunnelling_percent_of_conductivity": 6}, "structure": {"cell": {"a": 3.86, "c": 5.565}, "sites": [["Hg", "1a", 0, 0, 0], ["Sb", "1b", "1/3", "2/3", 0.4003], ["P", "1c", "2/3", "1/3", 0.658]], "relaxed_in": "r²SCAN+rVV10", "starting_structure": "a calculated one from the Alexandria database"}, "ground_state": {"method": "r²SCAN+rVV10", "program": "dft", "energy_above_hull_meV_per_atom": 122, "magnetic_order": "none"}, "notes_on_the_results": {"notes": ["In r²SCAN+rVV10 the crystal has no gap, or one of under 0.1 eV. Heat that electrons carry, which is most of a good metal's, is left out, and so is their scattering of phonons. In our test, InAs, InSb and black phosphorus, whose calculated gaps are under 0.1 eV, came within 13% of their measured conductivities. Cu, TiC and θ-TaN came within 15% of the lattice's part in published calculations that have that scattering, but W was 4 times as high. Al was about 2 to 3.5 times as high as published even without it. TiN, HfN, TaC and NbC, which were checked for their high values, were 4 to 9 times as high as published lattice parts.", "The conductivity would be 29% higher without four-phonon scattering, and 4% lower in the relaxation-time approximation.", "Our own correction for the longest sound waves, which phono3py's mesh samples poorly, gives 5% of the conductivity.", "The grains' walls are taken to scatter every phonon. The conductivity in grains includes 0.08 W/(m K) of tunnelling, which was calculated again with the walls' scattering added to the modes' widths. The values by axis within one grain include tunnelling.", "Tunnelling isn't calculated again for the mean values without four-phonon scattering and with one isotope of each element, but is held at 0.08 W/(m K).", "By the fitted force constants, the lowest optical mode at Γ is 66 cm⁻¹, moving the atoms mostly perpendicular to c, with 47% of its kinetic energy on Sb, 43% on Hg and 10% on P; and the lowest mode of the waves that double the cell, at A, is 38 cm⁻¹, moving the atoms mostly perpendicular to c, with 89% of its kinetic energy on Hg. Under 40 cm⁻¹ the fit can be off by tens of cm⁻¹, and can hide a weak instability. A mode can be low because its atoms are heavy, so these shares needn't show which atom is held most loosely.", "A separate calculation of its harmonic spectrum, by frozen waves, found no imaginary mode at its own wavevectors.", "The remaining notes are on the crystal's structure and ground state.", "The crystal's relaxation moved far from the starting structure.", "The crystal's strongest bonds, judged by their lengths, formed layers before its relaxation, and now form a three-dimensional network."]}, "run_times": {"this_property": ["Drawing of randomly displaced supercells: 1 s on 4 vCPUs (AMD EPYC).", "r²SCAN+rVV10 single point, 132 runs: from 16 s (18 atoms, 75 k-points) to 59 s (30 atoms, 72 k-points) on 16 vCPUs (AMD EPYC), summing to 74 min.", "phono3py and FourPhonon, phonon Boltzmann transport with three-phonon scattering and randomly sampled four-phonon processes, after a fit of force constants to given forces (3 atoms, 6,615 three-phonon q-points): 8.0 min on 16 vCPUs (AMD EPYC).", "Together these used 22 vCPU-hours."]}}